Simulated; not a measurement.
{"formula": "Zr6Al2S", "space_group": "P2_1/c", "property": "relaxed structure and formation energy", "method": {"name": "r²SCAN", "program": "dft", "known_error": "On alloys and other crystals with few anions or none in our tests, it missed measured formation enthalpies by 0.05 eV per atom and volumes by 1.5% on average. Its competing phases and elements may have used any of our builds. Put on one zero, their energies agreed within 0.13 meV per atom in nine of ten, but about one magnetic run in fifty ended in another state."}, "notes": ["A learned potential took the relaxation's first steps, and DFT finished it. No distortion of lower symmetry was looked for, except any that an order of spins or orbitals brings, so the crystal may be unstable against one.", "The hull is built from a list of measured and predicted phases of these elements, in the same method. Most of those were relaxed by a learned potential and then loosely by DFT, which in a few left the potential's cell as it was.", "In our tests the cohesive energies of 22 transition metals missed by 0.4 eV per atom on average, and a compound carries its elements' errors in proportion.", "The states at the Fermi level are averaged over about 0.1 eV.", "A label such as Zr1 counts that element's sites, in the structure's order.", "Our list of phases has no other structure of this formula, so none was compared."], "structure": {"cell": {"a": 5.852, "b": 7.263, "c": 10.691, "beta": 123.24}, "sites": [["Zr", "4e", 0.0959, 0.1776, 0.4504], ["Zr", "4e", 0.3134, 0.679, 0.4522], ["Zr", "4e", 0.3947, 0.0267, 0.2736], ["Al", "4e", 0.1696, 0.1168, 0.7488], ["S", "2a", 0, 0, 0]], "relaxed_in": "r²SCAN", "before_relaxation": {"source": "a calculated one from the Alexandria database", "space_group": "P2_1/c", "cell": {"a": 5.826, "b": 7.301, "c": 10.675, "beta": 122.99}, "sites": [["Zr", "4e", 0.0932, 0.1771, 0.4494], ["Zr", "4e", 0.3164, 0.6794, 0.4511], ["Zr", "4e", 0.3939, 0.0252, 0.2757], ["Al", "4e", 0.1686, 0.1175, 0.7483], ["S", "2a", 0, 0, 0]]}}, "values": {"formation_energy_eV_per_atom": -0.589, "energy_above_hull_meV_per_atom": 101, "cohesive_energy_eV_per_atom": 5.51, "band_gap_eV": 0.0, "states_at_fermi_level_per_eV_per_atom": 0.86, "unenhanced_sommerfeld_coefficient_mJ_per_K2_per_mol_of_atoms": 2.04, "density_g_per_cm3": 5.53, "volume_Å3_per_atom": 21.12, "magnetic_order": "none", "dimensions_of_bonding": 3, "is_polar": false, "nearest_neighbours_Å": {"Zr–S": 2.52, "Zr–Al": 2.81}, "neighbours": {"Zr1": "1 S at 2.53 Å, 3 Al (1 at 2.81, 1 at 2.84 and 1 at 3.01 Å) and 9 Zr at 3.19 to 3.62 Å", "Zr2": "1 S at 2.52 Å, 3 Al (1 at 2.84, 1 at 2.85 and 1 at 3.00 Å) and 8 Zr at 3.18 to 3.64 Å", "Zr3": "1 S at 2.55 Å, 3 Al (1 at 2.85, 1 at 2.88 and 1 at 3.34 Å) and 9 Zr at 3.19 to 3.64 Å", "Al": "9 Zr at 2.81 to 3.34 Å", "S": "6 Zr (2 at 2.52, 2 at 2.53 and 2 at 2.55 Å) [SZr₆ octahedron, angles 80 to 100°]"}, "lowest_mixture_of_other_formulas": [{"formula": "Zr6AlS2", "space_group": "Pnnm", "share_of_atoms": 0.5, "formation_energy_eV_per_atom": -0.977, "structure_is_by_analogy": true}, {"formula": "Zr3Al", "space_group": "Pm-3m", "share_of_atoms": 0.267, "formation_energy_eV_per_atom": -0.309, "structure_is_from": "the Materials Project"}, {"formula": "Zr4Al3", "space_group": "P6/mmm", "share_of_atoms": 0.233, "formation_energy_eV_per_atom": -0.512, "structure_is_from": "the Materials Project"}], "energy_above_that_mixture_meV_per_atom": 101}, "notes_on_the_results": {"notes": ["The formation energy is relative to ω-Zr (lower in r²SCAN than its usual form), fcc Al and orthorhombic S₈.", "No lower state came from starting with parallel or opposed spins. The first, coarse run had moments, which died in the relaxation."]}, "run_times": {"relaxation_and_ground_state": ["The learned potential PET-MAD, first guess at the structure, which DFT may not use (18 atoms): 12 s on 4 vCPUs (AMD EPYC).", "r²SCAN single point, 2 runs (18 atoms): 12 s (80 k-points, light settings) and 21 s (24 k-points, spin-polarised) on 4 vCPUs (AMD EPYC).", "r²SCAN single point, 18 runs: from 14 s (18 atoms, 80 k-points, spin-polarised, light settings) to 76 s (36 atoms, 48 k-points, spin-polarised, light settings) on 16 vCPUs, summing to 8.7 min.", "r²SCAN relaxation, 2 runs (18 atoms, 112 k-points, spin-polarised, 7 steps): 90 s to 1.9 min each on 16 vCPUs.", "r²SCAN single point with band energies (18 atoms, 120 k-points, bands at 200 k-points): 14 s on 16 vCPUs (AMD EPYC).", "Together these used 3.3 vCPU-hours."]}}